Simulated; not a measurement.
{"material": "amorphous Al₅₀Si₅₀ oxynitride with 8% N", "family": "silicate glasses and oxynitrides", "design": {"base": "Si", "second": "Al", "second_percent": 50, "third": null, "third_percent": 0, "fourth": null, "fourth_percent": 0, "nitrogen": 8}, "nominal_atomic_percent": {"Al": 18.64, "N": 5.02, "O": 57.71, "Si": 18.64}, "method": "One cell of this glass, which learned potentials quenched from the melt and DFT then relaxed. One cell's values scatter about the glass's. Springs kept the hot anions from pairing. So fast a quench leaves more disorder than a real glass has, and the composition may really crystallise or unmix. VASP then calculated the cells in r²SCAN+rVV10 at one k-point, without spin. A learned potential proposes how the ions follow a strain or a field, and directions in which it slides are pinned. That can leave one cell's modulus a fifth too high. The moduli are Voigt's averages, an upper bound. Neighbours are counted within 1.32 times the cation's usual distance to its three nearest anions, and their means are over the cations. The mean bond length averages each kind of bond's median. The formation energy is from the elements' crystals and molecules, with no correction. The electrons' responses are plain r²SCAN's. The spectrum is of independent electrons on a finer mesh, with the empty bands raised by HSE06's shift. Tauc's line is fitted where α is 30,000 to 200,000 per cm, and no gap is given where it ends well below the cells' lowest transitions. The index is at 633 nm, from ε∞ in a finite field, with that spectrum's dispersion.", "check_against_measurements": {"summary": "Against measurements on dense films and bulk glasses of oxides and oxynitrides, this method's mean error, and its root-mean-square error in a change, were: density 1% low and 5% (45 cases); Young's modulus 18% low and 21% (29 cases); index 1% high and 3% (34 cases); dielectric constant κ 3% low and 37% (76 cases); Tauc gap 13% low and 23% (31 cases, and 1 with no value). Over amorphous materials of all sorts, they were 1% high and 2% for 50 bond lengths, and 1% high and 13% for 53 coordination numbers. No formation energy or thermal conductivity was compared.", "properties": {"density": {"bar": "met", "least_change_taken_as_resolved": "12%"}, "Young's modulus": {"bar": "missed, with an error in a change of 21% (23% among films), against a bar of 11% and 64% for predicting no change", "least_change_taken_as_resolved": "26%"}, "refractive index": {"bar": "missed, with an error in a change of 4.1% among films, against a bar of 3.5% and 19% for predicting no change", "least_change_taken_as_resolved": "7%"}, "dielectric constant κ": {"bar": "missed, with an error in a change of 37% (45% among films), against a bar of 15% and 90% for predicting no change", "least_change_taken_as_resolved": "45%"}, "Tauc gap": {"bar": "missed, with an error in a change of 23%, against a bar of 9% and 39% for predicting no change", "least_change_taken_as_resolved": "26%"}, "mean bond length": {"bar": "missed, with an error in a change of 2.7% among films, against a bar of 2% and 22% for predicting no change", "least_change_taken_as_resolved": "4%"}, "mean coordination number": {"bar": "missed, with an error in a change of 13% (15% among films), against a bar of 10% and 69% for predicting no change", "least_change_taken_as_resolved": "17%"}}}, "atoms_in_the_cell": {"Al": 19, "N": 5, "O": 59, "Si": 19}, "density_g_per_cm3": 2.72, "mean_coordination": 4.158, "mean_bond_length_angstrom": 1.724, "formation_energy_ev_per_atom": -2.88, "static_dielectric_constant": 6.59, "refractive_index": 1.614, "tauc_gap_ev": 5.766, "electronic_dielectric_constant": 2.567, "hse06_gap_between_levels_at_gamma_ev": 4.95, "failures": ["It gave no elastic constants. They came out unstable, which this method's noise can cause."], "structure_from_the_learned_potential": {"cubic_cell_side_angstrom": 10.807, "positions_angstrom": {"Al": [[10.391, 6.843, 10.591], [6.171, 3.429, 8.44], [6.825, 6.215, 4.681], [2.967, 2.27, 3.664], [7.892, 6.608, 1.52], [1.597, 0.528, 7.665], [9.186, 3.699, 4.247], [1.808, 8.486, 0.975], [9.443, 1.832, 10.15], [7.483, 6.184, 9.609], [9.65, 1.946, 2.325], [0.432, 0.971, 4.82], [3.245, 10.373, 5.294], [10.222, 8.907, 3.333], [4.967, 4.145, 5.492], [2.227, 7.771, 3.701], [8.276, 10.405, 0.935], [6.287, 8.645, 9.899], [7.149, 0.433, 8.089]], "N": [[7.257, 0.851, 6.254], [1.747, 10.335, 0.585], [6.251, 3.486, 6.647], [8.73, 1.31, 8.492], [2.461, 2.006, 1.911]], "O": [[2.921, 7.92, 7.905], [5.575, 5.182, 4.294], [0.915, 8.348, 2.579], [4.866, 10.549, 5.771], [6.516, 7.338, 5.965], [7.427, 2.818, 4.386], [1.005, 4.289, 2.061], [8.56, 9.13, 2.315], [10.57, 2.95, 8.789], [0.677, 10.752, 8.955], [9.575, 6.62, 1.27], [5.809, 1.564, 8.75], [6.292, 2.84, 1.984], [7.127, 7.375, 0.123], [4.333, 3.443, 8.873], [0.198, 5.318, 10.028], [6.102, 0.72, 3.705], [7.134, 4.598, 9.162], [10.686, 2.227, 0.891], [2.266, 6.073, 3.497], [8.385, 0.866, 2.085], [8.174, 2.737, 0.087], [6.627, 7.306, 8.558], [10.611, 10.356, 4.156], [2.191, 7.377, 10.45], [8.852, 3.575, 2.464], [7.176, 9.472, 4.653], [0.287, 1.376, 6.658], [3.485, 9.143, 4.034], [3.83, 4.8, 6.599], [10.314, 2.241, 3.963], [7.286, 7.14, 3.188], [9.764, 7.588, 4.382], [3.094, 1.331, 7.933], [10.709, 4.962, 4.35], [3.319, 8.109, 1.912], [3.798, 1.201, 10.473], [4.664, 2.73, 4.184], [4.019, 10.749, 1.958], [6.507, 9.584, 7.908], [8.63, 8.364, 7.106], [4.561, 8.436, 9.944], [8.407, 5.313, 4.795], [2.287, 0.932, 4.662], [9.226, 6.871, 9.145], [1.791, 3.304, 10.44], [9.745, 0.085, 10.783], [2.116, 3.587, 4.355], [0.36, 8.185, 7.738], [9.048, 2.967, 6.282], [1.71, 7.758, 5.426], [7.111, 10.073, 10.508], [2.066, 9.974, 6.605], [0.058, 8.582, 10.713], [3.915, 5.918, 9.091], [1.871, 4.406, 8.134], [10.018, 6.148, 6.657], [5.818, 9.045, 2.44], [7.236, 5.075, 1.08]], "Si": [[7.013, 8.164, 7.235], [4.174, 1.756, 9.03], [1.41, 4.771, 3.564], [1.331, 2.996, 1.156], [9.807, 6.176, 5.055], [2.945, 0.657, 0.961], [9.809, 2.099, 7.509], [6.107, 2.3, 3.461], [1.748, 8.331, 6.9], [7.621, 3.565, 1.329], [0.883, 4.094, 9.35], [9.768, 7.394, 7.678], [7.204, 8.782, 3.209], [0.38, 10.164, 10.411], [3.462, 4.716, 8.127], [4.229, 9.269, 2.528], [7.404, 2.496, 6.037], [3.414, 7.45, 9.41], [6.329, 10.797, 5.161]]}}, "structure_relaxed_by_dft": {"cubic_cell_side_angstrom": 10.795, "positions_angstrom": {"Al": [[10.372, 6.839, 10.587], [6.162, 3.431, 8.419], [6.813, 6.193, 4.683], [2.971, 2.265, 3.658], [7.879, 6.602, 1.532], [1.588, 0.531, 7.652], [9.174, 3.681, 4.251], [1.803, 8.472, 0.979], [9.441, 1.823, 10.123], [7.471, 6.174, 9.625], [9.639, 1.954, 2.31], [0.435, 0.975, 4.801], [3.241, 10.362, 5.294], [10.212, 8.887, 3.339], [4.956, 4.134, 5.472], [2.226, 7.757, 3.7], [8.26, 10.398, 0.949], [6.284, 8.64, 9.892], [7.143, 0.439, 8.075]], "N": [[7.258, 0.851, 6.237], [1.745, 10.321, 0.593], [6.246, 3.49, 6.629], [8.716, 1.319, 8.471], [2.464, 2.012, 1.904]], "O": [[2.92, 7.906, 7.897], [5.563, 5.166, 4.268], [0.913, 8.332, 2.581], [4.863, 10.531, 5.768], [6.492, 7.315, 5.966], [7.423, 2.812, 4.372], [0.99, 4.284, 2.064], [8.556, 9.114, 2.321], [10.564, 2.95, 8.769], [0.672, 10.773, 8.958], [9.563, 6.61, 1.283], [5.805, 1.568, 8.731], [6.284, 2.843, 1.977], [7.117, 7.382, 0.142], [4.322, 3.442, 8.846], [0.197, 5.326, 10.006], [6.099, 0.708, 3.693], [7.129, 4.591, 9.149], [10.675, 2.227, 0.872], [2.272, 6.063, 3.492], [8.376, 0.863, 2.106], [8.17, 2.716, 0.085], [6.622, 7.297, 8.564], [10.593, 10.333, 4.17], [2.189, 7.364, 10.445], [8.837, 3.578, 2.458], [7.171, 9.447, 4.664], [0.29, 1.374, 6.637], [3.473, 9.136, 4.032], [3.832, 4.81, 6.578], [10.315, 2.241, 3.94], [7.278, 7.12, 3.19], [9.746, 7.576, 4.389], [3.089, 1.333, 7.907], [10.699, 4.95, 4.356], [3.315, 8.096, 1.913], [3.793, 1.199, 10.452], [4.662, 2.716, 4.179], [4.022, 10.736, 1.951], [6.502, 9.578, 7.905], [8.613, 8.35, 7.094], [4.556, 8.439, 9.933], [8.395, 5.3, 4.796], [2.283, 0.925, 4.649], [9.203, 6.868, 9.148], [1.794, 3.313, 10.421], [9.723, 0.08, 10.778], [2.116, 3.576, 4.356], [0.356, 8.182, 7.739], [9.046, 2.971, 6.253], [1.703, 7.741, 5.422], [7.098, 10.067, 10.51], [2.061, 9.961, 6.602], [0.061, 8.571, 10.702], [3.918, 5.909, 9.088], [1.865, 4.418, 8.109], [10.005, 6.133, 6.665], [5.812, 9.031, 2.456], [7.235, 5.075, 1.041]], "Si": [[6.993, 8.151, 7.233], [4.169, 1.755, 9.009], [1.408, 4.763, 3.567], [1.333, 3.002, 1.151], [9.794, 6.16, 5.06], [2.942, 0.66, 0.96], [9.8, 2.099, 7.487], [6.108, 2.29, 3.452], [1.744, 8.321, 6.897], [7.613, 3.562, 1.313], [0.879, 4.098, 9.33], [9.752, 7.385, 7.68], [7.201, 8.762, 3.218], [0.377, 10.157, 10.409], [3.457, 4.723, 8.105], [4.223, 9.257, 2.529], [7.399, 2.495, 6.025], [3.414, 7.441, 9.406], [6.326, 10.781, 5.154]]}}, "run_times": ["melt and quench on the learned potential PET-MAD-S 1.6 (with VASP's single points, to correct its pressure), 6 runs (102 atoms): 4,605 to 7,487 s each on 4 vCPUs (AMD EPYC).", "r²SCAN+rVV10 relaxation in VASP, 6 runs (102 atoms): 243 to 564 s each on 16 vCPUs (AMD EPYC, Intel Xeon).", "r²SCAN response to a field in VASP, 4 runs (102 atoms): 932 to 1,365 s each on 16 vCPUs (AMD EPYC).", "r²SCAN+rVV10 force constants in VASP, 4 runs (102 atoms): 320 to 541 s each on 16 vCPUs (AMD EPYC, Intel Xeon).", "r²SCAN+rVV10 elastic constants in VASP, 5 runs (102 atoms): 623 to 928 s each on 16 vCPUs (AMD EPYC, Intel Xeon).", "HSE06 levels in VASP, 4 runs (102 atoms): 96 to 162 s each on 16 vCPUs (AMD EPYC).", "r²SCAN optical spectrum in VASP, 4 runs (102 atoms): 446 to 695 s each on 16 vCPUs (AMD EPYC, Intel Xeon).", "r²SCAN response to a field in VASP (again, by damped steps, as the Born charges had missed their sum rule), 2 runs (102 atoms): 886 to 2,041 s each on 16 vCPUs (AMD EPYC).", "r²SCAN+rVV10 elastic constants in VASP, with no result: 918 s on 16 vCPUs (Intel Xeon)."]}